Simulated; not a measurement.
{"formula": "Ca2SnBiN", "space_group": "P4/mmm", "property": "Bader charges", "method": {"name": "r²SCAN, with Bader's analysis of the density", "program": "our DFT code", "known_error": "In our tests on over 100 crystals, our DFT code's and VASP's mean charges of an element differed by 0.01 e in the median, and by about 0.3 e at most, in perchlorates, where our DFT code's match a calculation with all the electrons."}, "notes": ["A Bader charge is not an oxidation state: in a salt it's usually smaller, and in an alloy it also counts how the atoms share the space.", "Our own script averages the atoms' charges, and gives any maximum of the density on a bond between two like atoms of a non-metal or metalloid to those atoms.", "Electrons between the atoms, as in an electride, count as an atom's unless the density has a maximum there.", "The values leave out spin–orbit coupling."], "values": {"mean_charges_e": {"Ca": 1.42, "Sn": 0.26, "Bi": -1.35, "N": -1.74}, "mean_basin_volumes_Å3": {"Ca": 14.0, "Sn": 27.0, "Bi": 43.5, "N": 16.7}}, "structure": {"cell": {"a": 4.953, "c": 4.694}, "sites": [["Ca", "2e", 0, 0.5, 0.5], ["Sn", "1a", 0, 0, 0], ["Bi", "1c", 0.5, 0.5, 0], ["N", "1b", 0, 0, 0.5]], "relaxed_in": "r²SCAN", "starting_structure": "a calculated one from the Alexandria database"}, "ground_state": {"method": "r²SCAN", "program": "our DFT code", "energy_above_hull_meV_per_atom": 118, "magnetic_order": "none"}, "run_times": {"this_property": ["Our DFT code, r²SCAN single point with Bader charges (5 atoms, 700 k-points): 11 s on 4 vCPUs (Intel Xeon)."]}}